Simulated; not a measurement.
{"formula": "ZrIrSb", "space_group": "F-43m", "property": "large polarons", "method": {"name": "r²SCAN, by Fröhlich's model and Feynman's solution of it, from the band masses, the Born charges and the vibrations at Γ", "program": "dft", "known_error": "In our tests on six simple semiconductors and halides, the electrons' coupling lay within 20% of the value that follows from measurements in five (listed by Devreese, arXiv:cond-mat/0004497) and was half of it in CuCl (whose measured phonon we took from memory), and holes, edges of d or f bands and compounds of Pb, Bi or Po weren't tested."}, "notes": ["Spin–orbit coupling is left out. Where an edge is made of the levels of Ir or Sb, other than s levels, it can change that carrier's mass severalfold, and the other values change with the mass.", "Masses are in electron masses, at the polar phonons' energy from each band edge, and α is the Fröhlich coupling. The model leaves out short-range forces, which can trap a carrier whatever its α.", "The remaining notes are on the crystal's structure and ground state.", "The gap in r²SCAN is typically 20 to 30% too narrow, by our tests.", "With spin–orbit coupling a gap in r²SCAN is usually too narrow, so it needn't be nearer the real one than the gap without."], "values": {"electron_frohlich_coupling": 0.307, "electron_polaron_binding_meV": 8.2, "electron_polaron_mass_m_e": 0.44, "hole_frohlich_coupling": 0.379, "hole_polaron_binding_meV": 10, "hole_polaron_mass_m_e": 0.65, "mean_longitudinal_polar_phonon_meV": 27}, "structure": {"cell": {"a": 6.33}, "sites": [["Zr", "4a", 0, 0, 0], ["Ir", "4c", 0.25, 0.25, 0.25], ["Sb", "4b", 0.5, 0.5, 0.5]], "relaxed_in": "r²SCAN", "starting_structure": "a calculated one, made by putting other elements into a structure from the Materials Project or the Crystallography Open Database and relaxing it with the learned potential PET-OMat"}, "ground_state": {"method": "r²SCAN", "program": "dft", "energy_above_hull_meV_per_atom": 0, "magnetic_order": "none"}, "notes_on_the_results": {"notes": ["ε∞ is 14.68 and ε₀ is 21.1, and 1/ε∞ − 1/ε₀, as a mean over directions, is 0.0206. The longitudinal polar modes that screen most lie between 23 and 28 meV.", "Electrons, at X: the conductivity mass is 0.42, and α uses ⟨√m⟩² = 0.43. Summed over the polar modes, α is 0.31, and with a mean phonon of 27 meV the length √(ħ/2mω) is 18.1 Å. The polaron is bound by 8.2 meV, and its mass is 0.44.", "Holes, at Γ: the conductivity mass is 0.60, and α uses ⟨√m⟩² = 0.66, over 3 bands. Summed over the polar modes, α is 0.38, and with a mean phonon of 27 meV the length √(ħ/2mω) is 14.7 Å. The polaron is bound by 10.2 meV, and its mass is 0.65. With the band's anisotropy, the coupling is taken to add to the polaron's mass as α = 0.43 would in a round band. By direction and band, the masses run from about 0.14 to 3.5 or more, so one mass stands for them only roughly."]}, "run_times": {"this_property": ["r²SCAN DFPT Γ-point phonons, permittivity and Born charges with their ground state (3 atoms, 6×6×6 k-mesh, further k-points of its own for the field's response): 10 s on 4 vCPUs (AMD EPYC 9R45).", "r²SCAN single point with band energies, 4 runs (3 atoms, 5×5×5 k-mesh): from 4 s (bands at 10 k-points) to 8 s (bands at 56 k-points) on 4 vCPUs (AMD EPYC), summing to 23 s.", "Together these used 2.2 vCPU-minutes."]}}